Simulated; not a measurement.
{"formula": "CuGaI4", "space_group": "I-4", "property": "Seebeck coefficient against doping and temperature", "of": {"carriers": "holes"}, "method": {"name": "Boltzmann equation at a constant relaxation time, on HSE06's bands with spin–orbit coupling, as our own script fitted them to its levels and r²SCAN's", "program": "The DFT code and BoltzTraP2 26.3.1", "known_error": "In our only tests with gaps over 1 eV in r²SCAN, on three oxides and TiCoSb, whose gaps reach 2.2 eV, it fell short of all 14 measured coefficients, typically by a third."}, "notes": ["BoltzTraP2 interpolated the bands from 169 k-points that symmetry leaves distinct, and misses further points near the edges by about 1 meV.", "Each mass is that of one parabolic band with as many holes and the same conductivity or Seebeck coefficient.", "The values without an axis are for grains of all orientations side by side.", "While one sign of carrier conducts, the coefficient depends on how the relaxation time changes with energy, and not on its length. The second set of values has scattering in proportion to the density of states, which in doped crystals missed measurements by more, nearly always falling short, and sometimes had the wrong sign.", "The highest power factor is sought among the dopings of 10¹⁷ to 10²¹ per cm³ that give the coefficient the carriers' own sign, and leave the Fermi level within 0.5 eV of the gap.", "Doping only moves the Fermi level in the static crystal's bands, which is crude at 10²¹ per cm³. Phonon drag and polarons are left out, and whether the crystal can be so doped or so heated isn't calculated.", "The remaining notes are on the crystal's structure and ground state.", "r²SCAN+rVV10 puts Cu's and Ag's filled d levels too high, so such a compound's gap is typically 1 to 2 eV too narrow, and can close.", "With spin–orbit coupling a gap in r²SCAN+rVV10 is usually too narrow, so it needn't be nearer the real one than the gap without."], "structure": {"cell": {"a": 6.07, "c": 11.472}, "sites": [["Cu", "2a", 0, 0, 0], ["Ga", "2c", 0, 0.5, 0.25], ["I", "8g", 0.2439, 0.2492, 0.3772]], "relaxed_in": "r²SCAN+rVV10", "starting_structure": "a measured one from the Crystallography Open Database"}, "values": {"net_doping_per_cm3": [1e+18, 1e+19, 1e+20, 1e+21], "seebeck_coefficient_microvolt_per_K": {"300 K": [530, 337, 168, 51], "600 K": [643, 445, 254, 98], "900 K": [701, 503, 308, 132]}, "seebeck_coefficient_with_scattering_by_density_of_states_microvolt_per_K": {"300 K": [426, 238, 103, 19], "600 K": [556, 360, 180, 41], "900 K": [621, 424, 232, 66]}, "seebeck_coefficient_by_axis_microvolt_per_K": {"a": {"300 K": [537, 343, 169, 51], "600 K": [644, 446, 255, 97], "900 K": [700, 502, 307, 130]}, "c": {"300 K": [517, 325, 165, 52], "600 K": [640, 443, 254, 100], "900 K": [703, 505, 310, 138]}}, "conductivity_over_relaxation_time_1e18_per_ohm_m_s": {"300 K": [0.028, 0.28, 2.7, 23], "600 K": [0.026, 0.25, 2.5, 22], "900 K": [0.023, 0.23, 2.2, 19]}, "conductivity_over_relaxation_time_by_axis_1e18_per_ohm_m_s": {"a": {"300 K": [0.027, 0.27, 2.6, 23], "600 K": [0.025, 0.25, 2.5, 21], "900 K": [0.022, 0.22, 2.2, 19]}, "c": {"300 K": [0.03, 0.3, 2.7, 24], "600 K": [0.026, 0.26, 2.6, 22], "900 K": [0.023, 0.23, 2.3, 20]}}, "fermi_level_below_the_valence_band_top_eV": {"300 K": [-0.08, -0.02, 0.05, 0.22], "600 K": [-0.24, -0.12, 0.01, 0.21], "900 K": [-0.42, -0.25, -0.06, 0.17]}, "conductivity_mass_in_electron_masses": {"300 K": [1.0, 1.0, 1.1, 1.2], "600 K": [1.1, 1.1, 1.1, 1.3], "900 K": [1.2, 1.2, 1.3, 1.5]}, "seebeck_mass_in_electron_masses": {"300 K": [1.3, 1.4, 1.6, 1.7], "600 K": [1.6, 1.6, 1.6, 1.8], "900 K": [1.7, 1.7, 1.7, 1.7]}, "highest_power_factor_over_relaxation_time_1e10_W_per_m_K2_s": {"300 K": 8.2, "600 K": 22, "900 K": 34}, "doping_at_that_power_factor_per_cm3": {"300 K": 2e+20, "600 K": 5e+20, "900 K": 7e+20}, "seebeck_coefficient_at_that_power_factor_microvolt_per_K": {"300 K": 118, "600 K": 138, "900 K": 159}, "gap_of_these_bands_eV": 2.51}, "ground_state": {"method": "r²SCAN+rVV10", "program": "dft", "energy_above_hull_meV_per_atom": 0, "magnetic_order": "none"}, "notes_on_the_results": {"notes": ["The bands are r²SCAN's, corrected by a fit to HSE06's own levels at 48 k-points. Near the edges the fit misses a point that is left out of it by about 2 meV, on average.", "The bands have a gap of 2.51 eV, against a gap of 1.75 eV in r²SCAN with spin–orbit coupling.", "Within 0.3 eV of their top, the valence bands have maxima at Γ (one valley) and at Γ (one valley, 0.04 eV lower)."]}, "run_times": {"this_property": ["r²SCAN single point, 2 runs (6 atoms): 9 s (4×4×4 k-mesh) and 11 s (200 k-points) on 4 vCPUs (AMD EPYC).", "r²SCAN single point with band energies, 2 runs (6 atoms, 4×4×4 k-mesh): 9 s (bands at 12 k-points) and 17 s (bands at 62 k-points) on 4 vCPUs (AMD EPYC).", "r²SCAN+SOC single point with band energies, 4 runs (6 atoms, 4×4×4 k-mesh): from 13 s (bands at 34 k-points) to 25 s (bands at 112 k-points) on 16 vCPUs (Intel Xeon), summing to 79 s.", "r²SCAN+SOC single point with band energies, 2 runs (6 atoms, 4×4×4 k-mesh): 30 s (bands at 5 k-points) and 33 s (bands at 10 k-points) on 4 vCPUs (Intel Xeon).", "Gaussian-process model of a hybrid's correction to the bands, 3 runs: 1 to 2 s each on 4 vCPUs, summing to 4 s.", "HSE06+SOC single point with band energies, 2 runs (6 atoms, 16 k-points, light settings): 2.2 min (bands at 19 k-points) and 4.4 min (bands at 24 k-points) on 16 vCPUs (Intel Xeon).", "BoltzTraP2, band interpolation and Boltzmann transport (6 atoms, 10 bands, 169 irreducible k-points): 5 s on 4 vCPUs (Intel Xeon).", "BoltzTraP2, band interpolation and search for valleys (6 atoms, 10 bands, 169 irreducible k-points): 2 s on 4 vCPUs (Intel Xeon).", "Together these used 2.2 vCPU-hours."]}}